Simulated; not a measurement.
{"formula": "CoSb2O6", "space_group": "P4_2/mnm", "property": "altermagnetism and spin splitting", "method": {"name": "r²SCAN+U (U = 2.3 eV on Co)", "program": "dft", "known_error": "Its classing of a given order agreed with a second analysis for all 137 antiferromagnets in our tests, so it is as sure as the calculated order and structure."}, "notes": ["These values belong to the calculated collinear order, which may well not be the real one, and another order would have others.", "In the calculated order, spins are opposed in half of the Co–Co pairs at 4.67 Å and in half at 5.71 Å. The real crystal's pattern can be another.", "The values leave out spin–orbit coupling.", "The remaining notes are on the crystal's structure and ground state.", "In our tests on oxides, the gap in r²SCAN with a U missed measured ones by 0.5 eV on average, and was about as often too wide as too narrow.", "r²SCAN+U can choose the wrong magnetic order, or give one to a crystal that really has none."], "values": {"is_altermagnet": false, "largest_spin_moment_within_a_sphere_μB": 2.61, "best_other_order_less_best_altermagnet_meV_per_magnetic_atom": -5.3}, "measured": ["Measured: ordered moment 3.3 μB (for Co, give or take 0.2, extrapolated to 0 K, by neutron diffraction)."], "structure": {"cell": {"a": 4.671, "c": 9.327}, "sites": [["Co", "2a", 0, 0, 0], ["Sb", "4e", 0, 0, 0.3322], ["O", "4f", 0.3105, 0.3105, 0], ["O", "8j", 0.3011, 0.3011, 0.3266]], "relaxed_in": "r²SCAN+U (U = 2.3 eV on Co)", "starting_structure": "a measured one from the Crystallography Open Database"}, "ground_state": {"method": "r²SCAN+U", "program": "dft", "energy_above_hull_meV_per_atom": 0, "magnetic_order": "antiferromagnetic"}, "notes_on_the_results": {"notes": ["It isn't an altermagnet, since a translation takes one spin's atoms to the other's, which makes the two spins' bands the same at every k-point. Of the orders that were searched, the best altermagnet lies 5.3 meV per Co higher. That compares the best order of each sort on the structure and k-points of the search's rougher runs, and so leaves out what each gains by relaxing."]}}